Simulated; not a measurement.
{"formula": "BiMn(BO3)2", "space_group": "P-1", "property": "lattice thermal conductivity", "of": {"temperature_K": 600}, "method": {"name": "the phonons' Boltzmann equation with three-phonon, four-phonon and isotope scattering but none by spins, and wave-like tunnelling between branches, on forces from r²SCAN+U", "program": "The DFT code, phono3py 4.13 and FourPhonon 1.3, with our own scripts for the force constants", "known_error": "In our test of r²SCAN near 300 K on 7 crystals with such strongly damped phonons, it was typically a factor of 1.4 from the measured value, and mostly too low. None of those was a metal or a magnet, or held hydrogen."}, "notes": ["The crystal is taken as perfectly ordered, and any mixing of its elements on one kind of site, as in a solid solution, would usually lower the conductivity, and greatly if their masses differ widely.", "The conductivity is a mean over directions, for the perfect lattice as it is at 0 K, whether or not that survives to this temperature.", "The force constants were fitted to the forces in 70 randomly displaced supercells, with Born charges found by perturbation theory with PBEsol+U, on the crystal as relaxed in that, with a U of 3.9 eV on Mn.", "The forces are those of the antiferromagnetic state that was calculated, at 0 K. Heat that the spins carry is left out, and so is their scattering of phonons. That scattering would lower the lattice's part, above all where the spins are disordered. In our test at 300 K, MnF₂, MnO and MnTe, and NiO and Fe₂O₃ with a U, came out at 0.7 to 1.4 times their measured conductivities, but Cr₂O₃ at 3.4 times.", "The strongest bonds set the cubic forces' share, which says little of a loosely held atom.", "The carriers' medians are weighted by the heat that each mode carries, and that of the free path needn't be the product of the other two. These medians follow whichever modes still carry the heat, so more scattering can raise them.", "Branches are counted from the lowest at each wavevector.", "The phonons' mesh has 891 wavevectors, and a listed mode's share of the heat is that of all its equivalent wavevectors together. The modes nearest Γ also stand for the longer waves that the mesh misses, so their shares, and those of the lowest frequencies, depend on the mesh.", "Tunnelling between branches is in the conductivity, and is left out of the shares of the heat and of the medians.", "An element's sites are numbered in the order in which the structure lists them.", "The heat capacity and the diffusivity too are the vibrations' alone.", "Wavevectors q are in the reciprocal axes of the conventional cell.", "The vibrations are calculated without spin–orbit coupling, which can shift them with such heavy atoms.", "The remaining notes are on the crystal's structure and ground state.", "In our tests on oxides, the gap in r²SCAN with a U missed measured ones by 0.5 eV on average, and was about as often too wide as too narrow.", "r²SCAN+U can choose the wrong magnetic order, or give one to a crystal that really has none.", "With a U, an order of the d orbitals can distort a crystal far more than it really does."], "caution": "Some of these results are doubtful; see the notes after them.", "values": {"conductivity_W_per_m_K": 2.4, "conductivity_by_axis_W_per_m_K": {"a": 2.9, "b": 2.6, "c": 2.3}, "principal_conductivities_W_per_m_K": [1.7, 2.5, 3.0], "isotopically_pure_conductivity_W_per_m_K": 2.4, "conductivity_in_100_nm_grains_W_per_m_K": 2.2, "conductivity_by_axis_within_one_100_nm_grain_W_per_m_K": {"a": 2.6, "b": 2.4, "c": 2.1}, "frequency_below_which_heat_is_carried_in_100_nm_grains_cm-1": {"50%": 77, "90%": 394}, "percent_of_heat_by_the_lowest_three_branches_in_100_nm_grains": 56, "lattice_thermal_diffusivity_mm2_per_s": 0.73, "isochoric_heat_capacity_MJ_per_m3_K": 3.26, "heat_carriers": {"median_free_path_nm": 4.6, "median_speed_km_per_s": 2.6, "median_lifetime_ps": 2.2, "percent_of_heat_capacity_that_carries_half_the_heat": 1.3}, "frequency_below_which_heat_is_carried_cm-1": {"50%": 65, "90%": 378}, "percent_of_heat_by_frequency_cm-1": {"0 to 50": 35, "50 to 100": 28, "100 to 150": 7, "150 to 200": 8, "200 to 250": 6, "250 to 300": 5, "300 to 350": 2, "350 to 400": 3, "400 to 450": 3, "450 to 500": 0, "over 500": 5}, "percent_of_heat_by_branch": {"1": 22, "2": 23, "3": 17, "4": 3, "5": 4, "6": 4, "7 to 30": 27}, "modes_that_carry_the_most_heat": [{"branch": 2, "at": "q = (1/11, 0, −1/9)", "equivalent_wavevectors": 2, "frequency_cm-1": 28, "speed_km_per_s": 4.9, "lifetime_ps": 15, "percent_of_heat": 3.2}, {"branch": 3, "at": "q = (0, 0, 1/9)", "equivalent_wavevectors": 2, "frequency_cm-1": 37, "speed_km_per_s": 5.2, "lifetime_ps": 14, "percent_of_heat": 3.0}, {"branch": 2, "at": "q = (0, 1/9, 0)", "equivalent_wavevectors": 2, "frequency_cm-1": 31, "speed_km_per_s": 3.5, "lifetime_ps": 17, "percent_of_heat": 2.1}, {"branch": 2, "at": "q = (1/11, −1/9, 0)", "equivalent_wavevectors": 2, "frequency_cm-1": 31, "speed_km_per_s": 4.0, "lifetime_ps": 13, "percent_of_heat": 2.1}, {"branch": 1, "at": "q = (0, 0, 1/9)", "equivalent_wavevectors": 2, "frequency_cm-1": 21, "speed_km_per_s": 4.2, "lifetime_ps": 14, "percent_of_heat": 2.0}, {"branch": 3, "at": "q = (1/11, 0, 0)", "equivalent_wavevectors": 2, "frequency_cm-1": 50, "speed_km_per_s": 6.1, "lifetime_ps": 5.3, "percent_of_heat": 1.7}, {"branch": 3, "at": "q = (1/11, 0, −1/9)", "equivalent_wavevectors": 2, "frequency_cm-1": 52, "speed_km_per_s": 5.8, "lifetime_ps": 4.3, "percent_of_heat": 1.3}, {"branch": 3, "at": "q = (1/11, −1/9, 0)", "equivalent_wavevectors": 2, "frequency_cm-1": 60, "speed_km_per_s": 6.1, "lifetime_ps": 3.5, "percent_of_heat": 1.2}], "heat_capacity_weighted_anharmonic_linewidth_percent_of_frequency": 5.9, "cubic_forces_at_classical_thermal_displacements_percent_of_harmonic": 19, "four_phonon_percent_of_heat_carrying_phonons_scattering": 14, "tunnelling_percent_of_conductivity": 29}, "structure": {"cell": {"a": 4.756, "b": 4.885, "c": 5.881, "alpha": 90.99, "beta": 111.99, "gamma": 117.88}, "sites": [["Bi", "1a", 0, 0, 0], ["Mn", "1g", 0, 0.5, 0.5], ["B", "2i", 0.4861, 0.2521, 0.7189], ["O", "2i", 0.2179, 0.4881, 0.2813], ["O", "2i", 0.22, 0.2963, 0.7231], ["O", "2i", 0.4629, 0.9671, 0.7385]], "relaxed_in": "r²SCAN+U (U = 1.7 eV on Mn)", "starting_structure": "a calculated one from the Alexandria database"}, "ground_state": {"method": "r²SCAN+U", "program": "dft", "energy_above_hull_meV_per_atom": 23, "magnetic_order": "antiferromagnetic"}, "notes_on_the_results": {"notes": ["The direction of the lowest principal value lies 39° from the normal to a and c.", "The conductivity would be 12% higher without four-phonon scattering, and unchanged in the relaxation-time approximation.", "Our own correction for the longest sound waves, which phono3py's mesh samples poorly, gives 9% of the conductivity.", "The grains' walls are taken to scatter every phonon. The conductivity in grains includes 0.69 W/(m K) of tunnelling, which was calculated again with the walls' scattering added to the modes' widths. The values by axis within one grain include tunnelling.", "Tunnelling isn't calculated again for the mean values without four-phonon scattering and with one isotope of each element, but is held at 0.69 W/(m K).", "By the fitted force constants, the lowest optical mode at Γ is 90 cm⁻¹, with 58% of its kinetic energy on O (48% on O3) and 30% on Bi; and the lowest mode of the waves that double the cell, at q = (1/2, 0, 0), is 45 cm⁻¹, with 78% of its kinetic energy on Bi and 13% on O. A mode can be low because its atoms are heavy, so these shares needn't show which atom is held most loosely.", "At 600 K its phonons are strongly damped. Heat then also shifts their frequencies, which is left out, and can change the value by a third or more.", "A separate calculation of its harmonic spectrum, by frozen waves, found no imaginary mode at its own wavevectors.", "The remaining notes are on the crystal's structure and ground state.", "The crystal's relaxation began in space group R-3 with 10 atoms in the primitive cell, and didn't keep that symmetry."]}, "run_times": {"this_property": ["Drawing of randomly displaced supercells: 4 s on 4 vCPUs (Intel Xeon).", "r²SCAN+U single point, 74 runs (spin-polarised): from 16 s (60 atoms, 8 k-points) to 91 s (100 atoms, 18 k-points) on 16 vCPUs (AMD EPYC), summing to 45 min.", "PBEsol+U single point, 4 runs (20 atoms, spin-polarised): from 7 s (24 k-points, light settings) to 15 s (48 k-points) on 4 vCPUs (AMD EPYC), summing to 47 s.", "PBEsol+U single point, 2 runs (20 atoms, 192 k-points, spin-polarised): 9 to 13 s each on 16 vCPUs (AMD EPYC).", "PBEsol+U search for the lowest filling of the orbitals, 2 runs (20 atoms, 18 k-points, spin-polarised, light settings): 9 to 10 s each on 4 vCPUs (AMD EPYC).", "PBEsol+U relaxation (20 atoms, 90 k-points, spin-polarised, 6 steps): 24 s on 16 vCPUs (AMD EPYC).", "PBEsol+U single point with band energies, 3 runs (20 atoms, 192 k-points, spin-polarised): from 16 s (bands at 29 k-points) to 26 s (bands at 293 k-points) on 16 vCPUs (AMD EPYC), summing to 60 s.", "PBEsol+U DFPT permittivity and Born charges with their ground state (20 atoms, 120 k-points, further k-points of its own for the field's response, spin-polarised): 76 s on 16 vCPUs (AMD EPYC).", "phono3py and FourPhonon, phonon Boltzmann transport with three-phonon scattering and randomly sampled four-phonon processes, after a fit of force constants to given forces (10 atoms, 891 three-phonon q-points): 7.6 min on 16 vCPUs (AMD EPYC).", "Together these used 15 vCPU-hours."]}}